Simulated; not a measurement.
{"formula": "Y3FeGa3Sn2", "space_group": "P-62m", "property": "magnetic moments under pressure", "method": {"name": "r²SCAN, from cells of slightly less and more volume with the shape and atoms relaxed, at 0 K", "program": "dft", "known_error": "In our tests of r²SCAN on three strongly magnetic metals, the net moment's fall with pressure was within 12% of the measured one in two of them, but three times too small in YFe₂, and in 29 crystals whose d ln m/d ln V was 1 or more, another meta-GGA found no magnetic order in half, and typically differed by a factor of two in the rest."}, "notes": ["The values leave out spin–orbit coupling.", "The remaining notes are on the crystal's structure and ground state.", "r²SCAN puts the magnetic metals Cr, Fe and Co too low in energy beside many of their compounds, so one that has been made can seem unstable, most of all where that element is among its competing phases.", "r²SCAN can give a metal moments that are too large, or that the real one lacks, and can choose the wrong order."], "caution": "The crystal's structure or ground state is in some doubt; see the notes after the results.", "structure": {"cell": {"a": 7.282, "c": 4.258}, "sites": [["Y", "3f", 0.3831, 0, 0], ["Fe", "1a", 0, 0, 0], ["Ga", "3g", 0.7827, 0, 0.5], ["Sn", "2d", "1/3", "2/3", 0.5]], "relaxed_in": "r²SCAN", "starting_structure": "a calculated one from the Alexandria database"}, "values": {"log_moment_slope_with_log_volume": 1.01, "hydrostatic_bulk_modulus_GPa": 72.0}, "ground_state": {"method": "r²SCAN", "program": "dft", "energy_above_hull_meV_per_atom": 127, "magnetic_order": "antiferromagnetic"}, "notes_on_the_results": {"notes": ["With 2% less and more volume (steps of 0.02 in ln V), and the shape and atoms relaxed, in the same magnetic order, the pressure changes by +1.50 and −1.38 GPa, which is a bulk modulus of 72.0 GPa. Each 1% of volume changes a by 0.39% and c by 0.23%.", "The integral of the spin density's size, which is 0.33 μB per atom, changes by −2.09% when squeezed and by +1.94% when stretched, so d ln m/d ln V is 1.01.", "The remaining notes are on the crystal's structure and ground state.", "In its magnetic order, a distortion shifts atoms by up to 0.02 Å, which is averaged out in the structure that is given."]}, "run_times": {"this_property": ["r²SCAN relaxation in a fixed cell, 6 runs (18 atoms, 240 k-points, spin-polarised): from 74 s (3 steps) to 2.5 min (4 steps) on 16 vCPUs, summing to 12 min."]}}